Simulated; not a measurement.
{"title": "Self-diffusion of Al in AuAl₂, by Al vacancies", "series": ["Guests in AuAl₂, on the Al site"], "method": "Plane-wave PAW DFT in our DFT code, in a neutral periodic cell of the ideal crystal, of fixed size, at 0 K, with no zero-point energy or spin–orbit coupling. The learned potential PET-MAD-S 1.6 proposed starting structures, and gives none of the values. r²SCAN relaxed them with quicker settings: a 2×2×2 k-mesh, a smearing of 0.2 eV, coarser grids, larger cores for a host's late metals, and plane waves that fade out around 390 eV. r²SCAN's energies are single points at those structures, on a 6×6×6 mesh (interpolated from a coarser one) with that cutoff at 450 eV and a search for lower electronic and magnetic states, and are extrapolated from a smearing of 0.1 eV to none. PBEsol, RPBE and optB86b-vdW gave single points on the coarse mesh, with spin only where r²SCAN has moments and with those structures stretched to each one's own lattice, and take r²SCAN's correction for the mesh.", "search": "The potential found 9 forms and tried 49 paths between them. r²SCAN then made 10 relaxations, screened the saddles that could matter by single points, and made 5 climbing-image elastic bands, from bent starts. No saddle's vibrations were calculated. The search allows one vacancy, within 5.5 Å of the guest, and at most one host atom on a wrong site, so it leaves out clusters of vacancies. This is diffusion through the perfect lattice, while in a real film grain boundaries are often much faster.", "definitions": "The guest is one marked atom of the host's. The migration barrier is the highest saddle of the lowest path found on which the guest can travel without end, over the defect's lowest form. The activation energy also has the cost of making the vacancy. A removed host atom goes to a reservoir at either of two limits. Each is where the host meets that pure element (face-centred cubic Au; face-centred cubic Al) or, if that comes first, where the other element's vacancies cost nothing. Each method has its own limits, which are named as in r²SCAN. These are outer bounds, which ignore antisites, the host's other compounds and any that the guest would form. A relaxation volume is by how much the defect would swell a free crystal, and directions are on the conventional cell's three axes.", "known_errors": "Against measurements, the main method's activation energies with equilibrium vacancies, taken at a pure element's chemical potential or midway between the two and not at these records' narrower limits, were 51% off on average (2.25 eV, and at worst 101% too high, for Mo in MoSi₂) for 10 cases in TiC, ZrC, NbC, NiAl, MoSi₂, TiSi₂, CoSi₂ and TiN, and 9 were too high. That misses our mark for the values. The other functionals erred alike. The cell's size and the search's limits explain a part. The rest, which wasn't tested, is probably that real samples are off stoichiometry, and diffuse by clusters of defects or along boundaries. So diffusion in a real film may be many decades faster. The barrier wasn't checked apart from the other terms. In tests, a final mesh 1.6 times as dense moved 9 barriers by 0.01 eV on average (0.4% of their size, and 0.03 eV at most), and 21 vacancies' formation energies by 0.03 eV on average (1.4% of their size, and 0.13 eV at most). Cells of twice the size moved 14 barriers by 0.09 eV on average (3.0% of their size, and 0.39 eV at most), and 12 vacancies' formation energies by 0.07 eV on average (2.3% of their size, and 0.29 eV at most). VASP in our DFT code's place moved 7 barriers by 0.01 eV on average (0.3% of their size, and 0.02 eV at most), and 4 vacancies' formation energies by 0.01 eV on average (0.3% of their size, and 0.02 eV at most). The search can miss a lower path or form. Of 53 routes that a test searched again, twice as hard and with other potentials, 4 ended with a saddle or a resting form over 0.1 eV lower, and 2 with one that much higher, by up to 23% of the barrier. ", "host": {"name": "AuAl₂", "structure": "fluorite", "space_group": "Fm-3m (225)", "r²SCAN lattice constants, Å": [6.012, 6.012, 6.012], "r²SCAN bulk modulus, GPa": 118, "supercell": "96 sites, at least 12.02 Å from their images", "formation energy, eV per atom": {"r²SCAN": -0.48, "PBEsol": -0.45, "RPBE": -0.42, "optB86b-vdW": -0.44}, "r²SCAN mean Bader charges, e": {"Au": -3.81, "Al": 1.9}, "r²SCAN chemical potentials, in eV from the pure elements'": {"Au-rich": {"Au": 0.0, "Al": -0.73}, "Al-rich": {"Au": -1.45, "Al": 0.0}}}, "values": {"migration barrier, eV": {"r²SCAN": 1.09, "PBEsol": 0.95, "RPBE": 0.86, "optB86b-vdW": 0.89}, "vacancy's formation energy, eV": {"against pure Al": {"r²SCAN": 1.9, "PBEsol": 1.92, "RPBE": 1.49, "optB86b-vdW": 1.74}, "Au-rich": {"r²SCAN": 1.18, "PBEsol": 1.24, "RPBE": 0.86, "optB86b-vdW": 1.08}, "Al-rich": {"r²SCAN": 1.9, "PBEsol": 1.92, "RPBE": 1.49, "optB86b-vdW": 1.74}}, "activation energy with equilibrium vacancies, eV": {"Au-rich": {"r²SCAN": 2.27, "PBEsol": 2.19, "RPBE": 1.72, "optB86b-vdW": 1.97}, "Al-rich": {"r²SCAN": 3.0, "PBEsol": 2.87, "RPBE": 2.35, "optB86b-vdW": 2.63}}, "directions": "That barrier is for travel in all three dimensions.", "agreement": "r²SCAN, PBEsol, RPBE and optB86b-vdW put the migration barrier from 0.86 to 1.09 eV, a spread of 21% of r²SCAN's value."}, "rates": {"about": "Each is log₁₀ of a rate in s⁻¹, as ν exp(−E/kT) with that functional's energy. ν is 4.9 THz, the frequency in a sine-shaped well of the limiting hop's r²SCAN height, length and mass. That leaves out the entropy and the number of equivalent hops, which can add two or more decades, and an error of 0.1 eV is 0.75 decades at 400 °C.", "one vacancy's passages over the highest saddle": {"100 °C": {"r²SCAN": -2.1, "PBEsol": -0.1, "RPBE": 1.1, "optB86b-vdW": 0.7}, "400 °C": {"r²SCAN": 4.5, "PBEsol": 5.6, "RPBE": 6.2, "optB86b-vdW": 6.0}, "800 °C": {"r²SCAN": 7.5, "PBEsol": 8.2, "RPBE": 8.6, "optB86b-vdW": 8.5}}}, "the lowest form, in r²SCAN": {"form": "The guest is on a site of Al, 0.03 Å from its centre. Empty site: Al (5.2 Å from the guest).", "guest's nearest atoms' distances, Å": {"Au": [2.58, 2.61, 2.61, 2.61], "Al": [2.99, 2.99, 2.99, 3.01, 3.01, 3.01]}, "guest's Bader charge, e": 1.91, "guest's Bader volume, Å³": 7.7, "guest's moment, μB": 0.0, "relaxation volume, Å³": -2.5, "atoms around the guest (x y z from it, Å)": "Au 1.49 1.49 1.49; Au -1.51 1.49 -1.51; Au -1.51 -1.51 1.49; Au 1.50 -1.51 -1.51; Al -0.01 2.99 -0.01; Al 2.99 -0.01 -0.01; Al -0.01 -0.01 2.99; Al -0.02 -0.02 -3.01; Al -3.01 -0.02 -0.02; Al -0.02 -3.01 -0.02"}, "the highest saddle, in r²SCAN": {"on a hop in which": "an atom of Al moves 3.0 Å", "that atom's nearest atoms' distances, Å": {"Au": [2.43, 2.43], "Al": [2.99, 2.99, 2.99, 2.99]}, "guest's nearest atoms' distances, Å": {"Au": [2.59, 2.6, 2.61, 2.63], "Al": [2.98, 2.99, 3.0, 3.0, 3.04, 3.05]}, "guest's Bader charge, e": 1.85, "guest's Bader volume, Å³": 8.0, "guest's moment, μB": 0.0, "atoms around the guest (x y z from it, Å)": "Au -1.55 1.42 -1.52; Au 1.49 1.52 1.49; Au 1.50 -1.50 -1.52; Au -1.42 -1.50 1.63; Al -0.05 2.98 -0.02; Al -2.53 -1.50 -0.54; Al 2.99 0.01 -0.03; Al 0.00 -3.00 0.00; Al -0.03 -0.03 -3.04; Al 0.02 0.04 3.05"}, "path": {"about": "Energies here are r²SCAN's with the quicker settings, over form A, which is the lowest with the final ones. These hops can be repeated without end, and each round advances the guest by 2.13 Å along [0 1 1] on average.", "forms": {"A": {"energy, eV": 0.0, "form": "The guest is on a site of Al, 0.03 Å from its centre. Empty site: Al (5.2 Å from the guest)."}, "B": {"energy, eV": 0.0, "form": "The guest is on a site of Al, 0.0 Å from its centre. Empty site: Al (3.0 Å from the guest)."}, "C": {"energy, eV": 0.0, "form": "The guest is on a site of Al, 0.02 Å from its centre. Empty site: Al (4.2 Å from the guest)."}}, "hops": [{"from": "B", "to": "C", "in which": "an atom of Al moves 3.0 Å"}, {"from": "C", "to": "B", "in which": "an atom of Al moves 3.0 Å"}, {"from": "B", "to": "B", "in which": "the guest moves 3.0 Å"}]}, "run_times": ["r²SCAN relaxation of the perfect supercell, in our DFT code (96 atoms): 43 s on 16 vCPUs (AMD EPYC).", "r²SCAN single points at the full cutoff, on the fine mesh with a search for lower electronic states, and on the coarse mesh, in our DFT code, 6 runs (95 to 96 atoms): 25 to 40 s each on one H100.", "single points in PBEsol, RPBE, optB86b-vdW, in our DFT code, 3 runs (95 to 96 atoms): 11 to 30 s each on one H100.", "relaxations of a reference crystal or molecule in each functional, in our DFT code, 6 runs (1 to 3 atoms): 5 to 14 s each on 8 vCPUs (AMD EPYC, Intel Xeon).", "a search for forms and paths with the learned potential PET-MAD-S 1.6, which only proposes structures (95 atoms): 360 s on 8 vCPUs (AMD EPYC).", "a stretch of the search for the lowest path, which is many r²SCAN relaxations and elastic bands, in our DFT code (95 atoms): 72 s on one H100.", "a search for single sites' forms with the learned potential PET-MAD-S 1.6, which only proposes structures (95 atoms): 202 s on 4 vCPUs (Intel Xeon).", "r²SCAN relaxations of one site, in our DFT code (95 atoms): 123 s on 8 vCPUs (AMD EPYC)."]}